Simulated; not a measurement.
{"formula": "Li4Ni7O14", "space_group": "P-1", "property": "electric field gradients and quadrupole couplings", "method": {"name": "r²SCAN+U (U = 2.4 eV on Ni)", "program": "our DFT code", "known_error": "In our tests on 74 crystals, none a known magnet or with a U, 83 quadrupole couplings lay typically 10% from the measured ones, but small ones can be far off, and in four salts with nearly degenerate d orbitals Fe's Mössbauer splittings were mostly 1.6 to 3 times too large."}, "notes": ["The gradients are for atoms at rest. Vzz is the tensor's principal value of largest size. A coupling is the size of eQVzz/h, for the isotope's tabulated quadrupole moment Q (Stone, IAEA, INDC(NDS)-0833, 2021). A site's number counts its element's sites in the structure's order.", "The gradient at Ni1, Ni2, Ni3 and Ni4 is less sure than the known error says. In our repeats of gradients over 0.3 × 10²¹ V/m² that passed our other checks, our DFT code's and VASP's sizes differed by over a quarter at 17 of 48 sites of Ni and 12 of 44 of Ir, against 4% of all others.", "The gradients are those of the magnetic state, whose order, uneven filling of the orbitals or slight distortion can give a site a gradient or an asymmetry that the structure's symmetry forbids. Where it makes a site's atoms differ, the largest is given. An NQR line leaves out the hyperfine field of that order, which would split it.", "The remaining notes are on the crystal's structure and ground state.", "In our tests on oxides, the gap in r²SCAN with a U missed measured ones by 0.5 eV on average, and was about as often too wide as too narrow.", "r²SCAN+U can choose the wrong magnetic order, or give one to a crystal that really has none."], "caution": "Some of these results are doubtful; see the notes after them.", "values": {"sites": {"Li1": {"Vzz_1e21_V_per_m2": -0.053, "asymmetry": 0.46, "Vzz_axis": "at 23° to its shortest bond (to O)", "isotope": "7Li", "quadrupole_coupling_size_MHz": 0.052, "highest_NQR_line_MHz": 0.027}, "Li2": {"Vzz_1e21_V_per_m2": -0.11, "asymmetry": 0.52, "Vzz_axis": "towards a neighbouring O", "isotope": "7Li", "quadrupole_coupling_size_MHz": 0.106, "highest_NQR_line_MHz": 0.055}, "Ni1": {"Vzz_1e21_V_per_m2": 2.96, "asymmetry": 0.35, "isotope": "61Ni", "quadrupole_coupling_size_MHz": 11.6, "highest_NQR_line_MHz": 5.91}, "Ni2": {"Vzz_1e21_V_per_m2": 0.97, "asymmetry": 0.69, "isotope": "61Ni", "quadrupole_coupling_size_MHz": 3.8, "highest_NQR_line_MHz": 2.04}, "Ni3": {"Vzz_1e21_V_per_m2": -5.48, "asymmetry": 0.21, "isotope": "61Ni", "quadrupole_coupling_size_MHz": 21.5, "highest_NQR_line_MHz": 10.8}, "Ni4": {"Vzz_1e21_V_per_m2": 6.26, "asymmetry": 0.37, "isotope": "61Ni", "quadrupole_coupling_size_MHz": 24.5, "highest_NQR_line_MHz": 12.5}, "O1": {"Vzz_1e21_V_per_m2": -7.55, "asymmetry": 0.52, "isotope": "17O", "quadrupole_coupling_size_MHz": 4.67, "highest_NQR_line_MHz": 1.34}, "O2": {"Vzz_1e21_V_per_m2": -7.03, "asymmetry": 0.53, "isotope": "17O", "quadrupole_coupling_size_MHz": 4.35, "highest_NQR_line_MHz": 1.24}, "O3": {"Vzz_1e21_V_per_m2": 5.94, "asymmetry": 0.87, "isotope": "17O", "quadrupole_coupling_size_MHz": 3.68, "highest_NQR_line_MHz": 0.994}, "O4": {"Vzz_1e21_V_per_m2": -7.19, "asymmetry": 0.56, "isotope": "17O", "quadrupole_coupling_size_MHz": 4.45, "highest_NQR_line_MHz": 1.27}, "O5": {"Vzz_1e21_V_per_m2": -6.08, "asymmetry": 0.79, "isotope": "17O", "quadrupole_coupling_size_MHz": 3.76, "highest_NQR_line_MHz": 1.03}, "O6": {"Vzz_1e21_V_per_m2": 5.55, "asymmetry": 0.73, "isotope": "17O", "quadrupole_coupling_size_MHz": 3.43, "highest_NQR_line_MHz": 0.95}, "O7": {"Vzz_1e21_V_per_m2": -8.51, "asymmetry": 0.39, "isotope": "17O", "quadrupole_coupling_size_MHz": 5.27, "highest_NQR_line_MHz": 1.54}}}, "structure": {"cell": {"a": 4.888, "b": 6.388, "c": 7.582, "alpha": 87.72, "beta": 79.53, "gamma": 83.7}, "sites": [["Li", "2i", 0.0746, 0.8572, 0.3598], ["Li", "2i", 0.2225, 0.5753, 0.0746], ["Ni", "1a", 0, 0, 0], ["Ni", "2i", 0.1386, 0.7118, 0.7201], ["Ni", "2i", 0.288, 0.4242, 0.4311], ["Ni", "2i", 0.4312, 0.1384, 0.1435], ["O", "2i", 0.0128, 0.4558, 0.6743], ["O", "2i", 0.0878, 0.266, 0.054], ["O", "2i", 0.1651, 0.1681, 0.3775], ["O", "2i", 0.2236, 0.9775, 0.7723], ["O", "2i", 0.3079, 0.8857, 0.0958], ["O", "2i", 0.3725, 0.6884, 0.4945], ["O", "2i", 0.4504, 0.6062, 0.8209]], "relaxed_in": "r²SCAN+U (U = 2.4 eV on Ni)", "starting_structure": "a calculated one from the Materials Project"}, "ground_state": {"method": "r²SCAN+U", "program": "our DFT code", "energy_above_hull_meV_per_atom": 39, "magnetic_order": "antiferromagnetic"}, "notes_on_the_results": {"notes": ["Where the asymmetry is near 1, Vzz's sign and axis say little.", "The remaining notes are on the crystal's structure and ground state.", "In rougher runs, whose k-points may differ, another magnetic order lies only 2.6 meV per magnetic atom above the one that is given, and has a gap in r²SCAN+U that is about 0.4 eV narrower.", "The electrons with a U may settle in several states, and this is the lowest that a search found in this cell."]}, "run_times": {"this_property": ["Our DFT code, r²SCAN+U single point with electric field gradients (25 atoms, 168 k-points, spin-polarised): 3.1 min on 16 vCPUs (Intel Xeon)."]}}